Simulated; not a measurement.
{"formula": "Zr3Rh2AuZn3", "space_group": "P-62m", "property": "Mössbauer parameters", "of": {"nucleus": "197Au"}, "method": {"name": "r²SCAN", "program": "dft", "known_error": "Those of linear gold(I) were 11 to 38% too small, and those of square-planar gold(III) up to 1.9 mm/s off, most of all where the measured one is near zero."}, "notes": ["Spin–orbit coupling is left out, which can move the gradients at and beside Au. In our tests it moved some heavy elements' by next to nothing, and Bi's in Bi₂Se₃ by over half.", "The line was fitted to shifts from −1.47 to +2.45 mm/s, so one outside that range may be further off."], "values": {"sites": {"Au": {"isomer_shift_mm_per_s": null, "quadrupole_splitting_mm_per_s": 2.25, "Vzz_1e21_V_per_m2": 21.2, "asymmetry": 0, "Vzz_axis": "along c"}}}, "structure": {"cell": {"a": 7.272, "c": 3.376}, "sites": [["Zr", "3f", 0.4054, 0, 0], ["Rh", "2d", "1/3", "2/3", 0.5], ["Au", "1a", 0, 0, 0], ["Zn", "3g", 0.7258, 0, 0.5]], "relaxed_in": "r²SCAN", "starting_structure": "a calculated one from the Open Quantum Materials Database"}, "ground_state": {"method": "r²SCAN", "program": "dft", "energy_above_hull_meV_per_atom": 15, "magnetic_order": "none"}, "notes_on_the_results": {"notes": ["The parameters are for atoms at rest. Velocities are for the γ ray of 77.3 keV. The splitting has the sign of eQVzz, for the ground level's tabulated quadrupole moment Q of +547 mb (Stone, IAEA, INDC(NDS)-0833, 2021).", "At Au the isomer shift comes out as +5.06 mm/s.", "By Löwdin's projections in the DFT code, Au's d orbitals hold 9.67 electrons, and dxy + dx²−y² − (dxz + dyz)/2 − dz² is −0.06, with z along the axis of Vzz. These counts move charge from anions to cations, so they compare only between sites with like neighbours, and to about 0.03 electron. A positive imbalance makes Vzz more positive, but uneven p orbitals, which aren't counted, often outweigh it.", "The isomer shift is against a source in Pt, from the density at the nucleus by a straight line that is fitted to the measured shifts of 12 sites. It misses those by nearly a fifth of their range, so the shift isn't given as a value."]}, "run_times": {"this_property": ["r²SCAN single point with electric field gradients (9 atoms, 3,456 k-points): 71 s on 4 vCPUs (Intel Xeon).", "r²SCAN single point with electric field gradients on a coarser k-mesh as a check (9 atoms, 1,539 k-points): 57 s on 4 vCPUs (Intel Xeon).", "r²SCAN single point (9 atoms, 735 k-points): 34 s on 4 vCPUs (AMD EPYC).", "Together these used 11 vCPU-minutes."]}}